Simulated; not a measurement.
{"formula": "C16H32N4O8S2", "space_group": "P-1", "property": "electric field gradients and quadrupole couplings", "method": {"name": "r²SCAN+rVV10", "program": "dft", "known_error": "In our tests on 74 crystals, 83 quadrupole couplings of various elements lay typically 10% from the measured ones, and within 25% four times in five, though small ones can be far off."}, "notes": ["The gradients are for atoms at rest. Vzz is the tensor's principal value of largest size. A coupling is the size of eQVzz/h, for the isotope's tabulated quadrupole moment Q (Stone, IAEA, INDC(NDS)-0833, 2021). A site's number counts its element's sites in the structure's order.", "Our tests had no ²H, and no ¹⁴N in a molecule. Where water or a CH₃, NH₃ or NH₄ group turns, a measured coupling is an average, and can be far smaller.", "The remaining notes are on the crystal's structure and ground state.", "In a crystal of molecules, the gap in r²SCAN+rVV10 was typically 35 to 45% narrower than by G₀W₀ in our tests."], "caution": "Some of these results are doubtful; see the notes after them.", "structure": {"cell": {"a": 7.939, "b": 8.086, "c": 9.436, "alpha": 72.05, "beta": 66.9, "gamma": 79.52}, "sites": [["C", "2i", 0.0388, 0.418, 0.4826], ["C", "2i", 0.0359, 0.7374, 0.406], ["C", "2i", 0.1819, 0.733, 0.2674], ["C", "2i", 0.1879, 0.42, 0.3352], ["C", "2i", 0.2227, 0.5024, 0.7863], ["C", "2i", 0.2582, 0.5734, 0.2308], ["C", "2i", 0.2792, 0.3119, 0.7848], ["C", "2i", 0.3275, 0.6268, 0.6298], ["H", "2i", 0.021, 0.1381, 0.5695], ["H", "2i", 0.035, 0.2137, 0.9527], ["H", "2i", 0.0752, 0.5262, 0.8083], ["H", "2i", 0.1167, 0.8231, 0.6376], ["H", "2i", 0.1951, 0.1966, 0.0255], ["H", "2i", 0.2371, 0.8538, 0.1849], ["H", "2i", 0.2147, 0.9866, 0.9105], ["H", "2i", 0.2445, 0.5275, 0.8853], ["H", "2i", 0.2648, 0.2882, 0.682], ["H", "2i", 0.2529, 0.841, 0.729], ["H", "2i", 0.3234, 0.8999, 0.5275], ["H", "2i", 0.3172, 0.5963, 0.5286], ["H", "2i", 0.3568, 0.8202, 0.9017], ["H", "2i", 0.3711, 0.5709, 0.1197], ["H", "2i", 0.4243, 0.2831, 0.7707], ["H", "2i", 0.4723, 0.6214, 0.6125], ["O", "2i", 0.132, 0.1348, 0.2918], ["O", "2i", 0.2347, 0.8626, 0.8991], ["O", "2i", 0.3752, 0.1235, 0.3922], ["O", "2i", 0.4138, 0.2736, 0.1149], ["N", "2i", 0.1726, 0.1882, 0.9291], ["N", "2i", 0.2522, 0.8091, 0.6279], ["S", "2i", 0.2854, 0.2223, 0.2795]], "relaxed_in": "r²SCAN+rVV10", "starting_structure": "a measured one from the Crystallography Open Database"}, "values": {"sites": {"C1": {"Vzz_1e21_V_per_m2": 2.49, "asymmetry": 0.3}, "C2": {"Vzz_1e21_V_per_m2": 3.18, "asymmetry": 0.31}, "C3": {"Vzz_1e21_V_per_m2": 3.34, "asymmetry": 0.15}, "C4": {"Vzz_1e21_V_per_m2": -2.07, "asymmetry": 0.46}, "C5": {"Vzz_1e21_V_per_m2": 0.68, "asymmetry": 0.78}, "C6": {"Vzz_1e21_V_per_m2": 3.51, "asymmetry": 0.18}, "C7": {"Vzz_1e21_V_per_m2": 2.07, "asymmetry": 0.5}, "C8": {"Vzz_1e21_V_per_m2": 3.52, "asymmetry": 0.18}, "H1": {"Vzz_1e21_V_per_m2": 2.89, "asymmetry": 0.06, "isotope": "2H", "quadrupole_coupling_size_MHz": 0.2, "highest_NQR_line_MHz": 0.153}, "H2": {"Vzz_1e21_V_per_m2": 3.33, "asymmetry": 0.13, "isotope": "2H", "quadrupole_coupling_size_MHz": 0.23, "highest_NQR_line_MHz": 0.18}, "H3": {"Vzz_1e21_V_per_m2": 2.68, "asymmetry": 0.04, "isotope": "2H", "quadrupole_coupling_size_MHz": 0.185, "highest_NQR_line_MHz": 0.141}, "H4": {"Vzz_1e21_V_per_m2": 2.78, "asymmetry": 0.06, "isotope": "2H", "quadrupole_coupling_size_MHz": 0.192, "highest_NQR_line_MHz": 0.147}, "H5": {"Vzz_1e21_V_per_m2": 3.49, "asymmetry": 0.12, "isotope": "2H", "quadrupole_coupling_size_MHz": 0.241, "highest_NQR_line_MHz": 0.188}, "H6": {"Vzz_1e21_V_per_m2": 2.87, "asymmetry": 0.05, "isotope": "2H", "quadrupole_coupling_size_MHz": 0.198, "highest_NQR_line_MHz": 0.151}, "H7": {"Vzz_1e21_V_per_m2": 2.1, "asymmetry": 0.16, "isotope": "2H", "quadrupole_coupling_size_MHz": 0.145, "highest_NQR_line_MHz": 0.115}, "H8": {"Vzz_1e21_V_per_m2": 2.68, "asymmetry": 0.03, "isotope": "2H", "quadrupole_coupling_size_MHz": 0.185, "highest_NQR_line_MHz": 0.14}, "H9": {"Vzz_1e21_V_per_m2": 2.66, "asymmetry": 0.06, "isotope": "2H", "quadrupole_coupling_size_MHz": 0.184, "highest_NQR_line_MHz": 0.141}, "H10": {"Vzz_1e21_V_per_m2": 1.75, "asymmetry": 0.09, "isotope": "2H", "quadrupole_coupling_size_MHz": 0.121, "highest_NQR_line_MHz": 0.094}, "H11": {"Vzz_1e21_V_per_m2": 2.86, "asymmetry": 0.04, "isotope": "2H", "quadrupole_coupling_size_MHz": 0.198, "highest_NQR_line_MHz": 0.15}, "H12": {"Vzz_1e21_V_per_m2": 2.69, "asymmetry": 0.06, "isotope": "2H", "quadrupole_coupling_size_MHz": 0.186, "highest_NQR_line_MHz": 0.142}, "H13": {"Vzz_1e21_V_per_m2": 3.67, "asymmetry": 0.09, "isotope": "2H", "quadrupole_coupling_size_MHz": 0.254, "highest_NQR_line_MHz": 0.196}, "H14": {"Vzz_1e21_V_per_m2": 2.78, "asymmetry": 0.04, "isotope": "2H", "quadrupole_coupling_size_MHz": 0.192, "highest_NQR_line_MHz": 0.146}, "H15": {"Vzz_1e21_V_per_m2": 2.7, "asymmetry": 0.05, "isotope": "2H", "quadrupole_coupling_size_MHz": 0.187, "highest_NQR_line_MHz": 0.142}, "H16": {"Vzz_1e21_V_per_m2": 2.71, "asymmetry": 0.05, "isotope": "2H", "quadrupole_coupling_size_MHz": 0.187, "highest_NQR_line_MHz": 0.142}, "O1": {"Vzz_1e21_V_per_m2": 12.3, "asymmetry": 0.16, "isotope": "17O", "quadrupole_coupling_size_MHz": 7.63, "highest_NQR_line_MHz": 2.28}, "O2": {"Vzz_1e21_V_per_m2": -11.4, "asymmetry": 0.92, "isotope": "17O", "quadrupole_coupling_size_MHz": 7.05, "highest_NQR_line_MHz": 1.89}, "O3": {"Vzz_1e21_V_per_m2": 12.2, "asymmetry": 0.14, "isotope": "17O", "quadrupole_coupling_size_MHz": 7.55, "highest_NQR_line_MHz": 2.26}, "O4": {"Vzz_1e21_V_per_m2": 12.1, "asymmetry": 0.12, "isotope": "17O", "quadrupole_coupling_size_MHz": 7.5, "highest_NQR_line_MHz": 2.24}, "N1": {"Vzz_1e21_V_per_m2": -8.31, "asymmetry": 0.33, "Vzz_axis": "at 69° to the line to its nearest atom, an H", "isotope": "14N", "quadrupole_coupling_size_MHz": 4.11, "highest_NQR_line_MHz": 3.42}, "N2": {"Vzz_1e21_V_per_m2": 2.8, "asymmetry": 0.75, "Vzz_axis": "towards a neighbouring C", "isotope": "14N", "quadrupole_coupling_size_MHz": 1.38, "highest_NQR_line_MHz": 1.3}, "S": {"Vzz_1e21_V_per_m2": 0.43, "asymmetry": 0.77, "isotope": "33S", "quadrupole_coupling_size_MHz": 0.725, "highest_NQR_line_MHz": 0.397}}}, "ground_state": {"method": "r²SCAN+rVV10", "program": "dft", "energy_above_hull_meV_per_atom": 125, "magnetic_order": "none"}, "notes_on_the_results": {"notes": ["By Löwdin's projections, N1's p orbital along the axis of Vzz holds 1.69 electrons, and the two across it 1.26 each on average; N2's p orbital along the axis of Vzz holds 1.26 electrons, and the two across it 1.42 each on average. These counts move charge from anions to cations, so they compare only between sites with like neighbours, and to about 0.03 electron. In our tests such counts followed large changes of a gradient, but not always those of about 10%.", "Where the asymmetry is near 1, Vzz's sign and axis say little.", "The remaining notes are on the crystal's structure and ground state.", "Its volume ends 6% smaller than in the measured structure from which it began. The calculation leaves out thermal and zero-point expansion."]}, "run_times": {"this_property": ["r²SCAN+rVV10 single point with electric field gradients (62 atoms, 96 k-points): 28 s on 16 vCPUs (AMD EPYC).", "r²SCAN+rVV10 single point (62 atoms, 96 k-points): 44 s on 16 vCPUs (AMD EPYC).", "Together these used 19 vCPU-minutes."]}}